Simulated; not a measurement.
{"formula": "YAsO4", "space_group": "I4_1/amd", "property": "the gap and the moments in a hybrid functional", "method": {"name": "a hybrid functional, starting from the crystal as relaxed in r²SCAN", "program": "dft", "settings": {"hybrid": "r2SCANh"}, "run_in": "r²SCANh", "as_run": ["The DFT code calculated the crystal as relaxed in r²SCAN, with no atom moved, in r²SCANh, which has 10% exact exchange at every range, with the rest of exchange and correlation from r²SCAN."], "in_general": "Bands and any moments are made self-consistent in the hybrid from the ground state's magnetic order, with atoms held and without spin–orbit coupling. The less a crystal screens, the more exact exchange it needs. In our tests against 125 nonmagnetic solids' measured gaps, HSE06 was mostly nearer where PBE0 gave under 5 eV, which averaged 0.5 too wide. PBE0 was nearer above. Beyond 6.5 eV both fell short. The DFT code gives the levels and the moments, and our own scripts find the band edges among them."}, "notes": ["The DFT code calculated the crystal as relaxed in r²SCAN, with no atom moved, in r²SCANh, which has 10% exact exchange at every range, with the rest of exchange and correlation from r²SCAN."], "structure": {"origin_choice": 2, "cell": {"a": 7.067, "c": 6.297}, "sites": [["Y", "4a", 0, 0.75, 0.125], ["As", "4b", 0, 0.25, 0.375], ["O", "16h", 0, 0.0686, 0.2008]], "relaxed_in": "r²SCAN", "starting_structure": "a calculated one from the Materials Project"}, "values": {"band_gap_by_r²SCANh_in_eV": 5.83}, "notes_on_the_results": {"notes": ["Band gap (r²SCANh): 5.83 eV, direct, at Γ. r²SCAN's own gap is 4.87 eV, and direct."]}, "run_times": {"this_calculation": ["r²SCANh single point with band energies (12 atoms, 32 k-points, bands at 2 k-points): 19 s on 16 vCPUs (Intel Xeon)."]}}